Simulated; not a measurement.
{"material": "monolayer SnS₂ on Cu₃Au(111)", "family": "contacts to monolayer semiconductors", "design": {"channel": "SnS2", "contact": "Cu3Au", "face": null}, "system": "monolayer SnS₂ on Cu₃Au(111)", "channel": "SnS₂", "contact": "Cu₃Au", "contact_structure": "L1₂", "contact_face": "(111)", "method": "One unstrained sheet on a slab of the contact, relaxed in r²SCAN+rVV10 by our DFT code, with 0.1 eV of Gaussian smearing, from a structure that the learned potential PET-MAD had chosen and relaxed. The free sheet's HSE06 band edges, with spin–orbit shifts from r²SCAN in VASP, are placed by the electrostatic potential at the sheet's innermost atoms. The values are the cells' weighted mean.", "check_against_measurements": {"summary": "Against published spectra of 18 monolayers on clean conductors (such as those of Bruix et al.), hole barriers were 0.20 eV off (root mean square, and 0.64 at worst), and the change from one channel to another 0.13 eV off, while three monolayer transistors' electron barriers (Xing et al. and Liu et al.) were 0.16 to 0.63 eV under the calculated ones. The change from one contact to another is much less sure: in those spectra it was 0.23 eV off, no better than predicting no change (0.20), and in devices, mostly of thicker flakes that were calculated as one sheet, it was 0.34 eV off against 0.42, a gain that rests on one laboratory's series, with only 5 of 14 large calculated changes measured at half their size or more. One more measured contact gave no result, as its relaxation didn't settle. A later comparison, with one spectrum each of MoSSe, WSSe, PtTe₂, phosphorene, arsenene and PbI₂ (such as that of Sakano et al.), was worse: their hole barriers were 0.38 eV off (0.73 for phosphorene), and a change of channel 0.41 eV, against 0.73 for predicting none. Beyond those, only the dichalcogenides of Mo and W, PtSe₂, InSe and GaSe were compared. The other properties, the metallic compounds and most of the other contacts weren't.", "properties": {"electron barrier": {"bar": "missed, with an error of 0.23 eV in a change of contact in spectra, against 0.20 for predicting no change, though it met the bar in devices and, over all the spectra, for a change of channel", "least_change_taken_as_resolved": "0.45 eV"}, "hole barrier": {"bar": "missed, with an error of 0.23 eV in a change of contact in spectra, against 0.20 for predicting no change, though it met the bar in devices and, over all the spectra, for a change of channel", "least_change_taken_as_resolved": "0.45 eV"}}, "failed": {"a barrier's change between two contacts, against spectra": "an error in a change of 0.23 eV, against a bar of 0.40 and 0.20 for predicting no change, though it beat that against devices"}}, "limits": "This is an ideal, clean and static contact to an undoped sheet, unlike a metal that is evaporated straight onto one. The free sheet's edges are moved rigidly, which leaves out the contact's screening of the gap and the mixing of their states. Barriers read from transistors can be far lower. Only pure Fe, Co and Ni have spin, and no charge density wave is looked for, though a contact's free top layer can relax into one. The sheet can shift one thin slab's work function by up to about 0.3 eV.", "caution": "Some of these results are doubtful; see the notes after them.", "definitions": "The electron barrier is the sheet's conduction edge less the Fermi level, and the hole barrier the Fermi level less its valence edge. The spacing is between the two facing planes of atoms. The work of separation parts the two without letting either relax.", "free_sheet": {"structure": "1T", "lattice_A": [3.655, 3.655], "ionisation_energy_eV": 7.399, "electron_affinity_eV": 4.935}, "values": {"electron_barrier_eV": 0.222, "hole_barrier_eV": 2.241, "work_function_of_slab_underside_eV": 4.783, "vacuum_level_change_on_adding_sheet_eV": 0.353, "rigid_work_of_separation_J_per_m2": 1.474, "spacing_between_outer_planes_A": 2.062}, "cells": [{"contact_thickness": "5 planes", "contact_strains": [0.0431, 0.0431], "area_A2": 104.13, "weight": 0.5, "values": {"electron_barrier_eV": 0.214, "hole_barrier_eV": 2.249, "work_function_of_slab_underside_eV": 4.787, "vacuum_level_change_on_adding_sheet_eV": 0.342, "rigid_work_of_separation_J_per_m2": 1.417, "spacing_between_outer_planes_A": 2.066}, "largest_force_eV_per_A": 0.018, "structure_from_learned_potential": {"cell_A": [[10.966, 0.0, 0.0], [-5.483, 9.496, 0.0], [0.0, 0.0, 27.698]], "symbols": ["Sn", "S", "S", "Sn", "S", "S", "Sn", "S", "S", "Sn", "S", "S", "Sn", "S", "S", "Sn", "S", "S", "Sn", "S", "S", "Sn", "S", "S", "Sn", "S", "S", "Au", "Au", "Au", "Au", "Cu", "Cu", "Cu", "Cu", "Cu", "Cu", "Cu", "Cu", "Cu", "Cu", "Cu", "Cu", "Au", "Au", "Au", "Au", "Cu", "Cu", "Cu", "Cu", "Cu", "Cu", "Cu", "Cu", "Cu", "Cu", "Cu", "Cu", "Au", "Au", "Au", "Au", "Cu", "Cu", "Cu", "Cu", "Cu", "Cu", "Cu", "Cu", "Cu", "Cu", "Cu", "Cu", "Au", "Au", "Au", "Au", "Cu", "Cu", "Cu", "Cu", "Cu", "Cu", "Cu", "Cu", "Cu", "Cu", "Cu", "Cu", "Au", "Au", "Au", "Au", "Cu", "Cu", "Cu", "Cu", "Cu", "Cu", "Cu", "Cu", "Cu", "Cu", "Cu", "Cu"], "positions_A": [[5.487, 8.367, 19.122], [5.486, 10.594, 20.43], [7.456, 9.466, 17.508], [3.625, 11.578, 19.006], [3.702, 13.682, 20.43], [5.485, 12.653, 17.263], [1.772, 14.796, 19.115], [1.852, 16.893, 20.695], [3.72, 15.956, 17.506], [9.126, 8.42, 19.269], [9.078, 10.578, 20.639], [10.968, 9.486, 17.807], [7.349, 11.576, 19.009], [7.268, 13.681, 20.432], [9.229, 12.532, 17.507], [5.486, 14.8, 19.01], [5.486, 16.8, 20.643], [7.254, 15.954, 17.508], [12.814, 8.42, 19.272], [12.86, 10.579, 20.639], [14.477, 9.466, 17.508], [10.97, 11.617, 19.269], [10.967, 13.676, 20.698], [12.707, 12.528, 17.504], [9.2, 14.794, 19.124], [9.12, 16.89, 20.698], [10.964, 15.829, 17.047], [5.484, -0.002, 15.357], [2.729, 4.74, 15.329], [0.002, 0.019, 15.328], [-2.728, 4.739, 15.328], [2.757, 9.581, 15.363], [5.482, 4.766, 15.371], [-2.756, 9.586, 15.363], [-0.0, 4.773, 15.372], [1.303, 7.063, 15.363], [4.028, 2.34, 15.36], [-4.132, 7.109, 15.368], [-1.394, 2.361, 15.374], [4.13, 7.111, 15.372], [6.939, 2.338, 15.358], [-1.3, 7.062, 15.361], [1.393, 2.363, 15.376], [2.741, 7.914, 13.307], [5.483, 3.166, 13.307], [-2.741, 7.914, 13.307], [0.0, 3.166, 13.307], [5.483, 7.914, 13.294], [8.224, 3.166, 13.294], [0.0, 7.914, 13.294], [2.741, 3.166, 13.294], [4.112, 5.54, 13.294], [6.854, 0.791, 13.294], [-1.371, 5.54, 13.294], [1.371, 0.791, 13.294], [6.854, 5.54, 13.294], [9.595, 0.791, 13.294], [1.371, 5.54, 13.294], [4.112, 0.791, 13.294], [5.483, 6.331, 11.208], [8.224, 1.583, 11.208], [0.0, 6.331, 11.208], [2.741, 1.583, 11.208], [-2.741, 6.331, 11.211], [0.0, 1.583, 11.211], [2.741, 6.331, 11.211], [5.483, 1.583, 11.211], [6.854, 3.957, 11.211], [4.112, 8.705, 11.211], [1.371, 3.957, 11.211], [-1.371, 8.705, 11.211], [-1.371, 3.957, 11.211], [-4.112, 8.705, 11.211], [4.112, 3.957, 11.211], [1.371, 8.705, 11.211], [-2.741, 4.748, 9.152], [0.0, 0.0, 9.152], [2.741, 4.748, 9.152], [5.483, 0.0, 9.152], [0.0, 4.748, 9.107], [-2.741, 9.496, 9.107], [5.483, 4.748, 9.107], [2.741, 9.496, 9.107], [-1.371, 2.374, 9.107], [-4.112, 7.122, 9.107], [4.112, 2.374, 9.107], [1.371, 7.122, 9.107], [1.371, 2.374, 9.107], [-1.371, 7.122, 9.107], [6.854, 2.374, 9.107], [4.112, 7.122, 9.107], [0.0, 3.166, 7.0], [-2.741, 7.914, 7.0], [5.483, 3.166, 7.0], [2.741, 7.914, 7.0], [2.741, 3.166, 7.084], [0.0, 7.914, 7.084], [8.224, 3.166, 7.084], [5.483, 7.914, 7.084], [1.371, 0.791, 7.084], [-1.371, 5.54, 7.084], [6.854, 0.791, 7.084], [4.112, 5.54, 7.084], [4.112, 0.791, 7.084], [1.371, 5.54, 7.084], [9.595, 0.791, 7.084], [6.854, 5.54, 7.084]]}, "structure_after_dft": {"cell_A": [[10.966, 0.0, 0.0], [-5.483, 9.496, 0.0], [0.0, 0.0, 27.698]], "symbols": ["Sn", "S", "S", "Sn", "S", "S", "Sn", "S", "S", "Sn", "S", "S", "Sn", "S", "S", "Sn", "S", "S", "Sn", "S", "S", "Sn", "S", "S", "Sn", "S", "S", "Au", "Au", "Au", "Au", "Cu", "Cu", "Cu", "Cu", "Cu", "Cu", "Cu", "Cu", "Cu", "Cu", "Cu", "Cu", "Au", "Au", "Au", "Au", "Cu", "Cu", "Cu", "Cu", "Cu", "Cu", "Cu", "Cu", "Cu", "Cu", "Cu", "Cu", "Au", "Au", "Au", "Au", "Cu", "Cu", "Cu", "Cu", "Cu", "Cu", "Cu", "Cu", "Cu", "Cu", "Cu", "Cu", "Au", "Au", "Au", "Au", "Cu", "Cu", "Cu", "Cu", "Cu", "Cu", "Cu", "Cu", "Cu", "Cu", "Cu", "Cu", "Au", "Au", "Au", "Au", "Cu", "Cu", "Cu", "Cu", "Cu", "Cu", "Cu", "Cu", "Cu", "Cu", "Cu", "Cu"], "positions_A": [[5.485, 8.413, 19.031], [5.485, 10.569, 20.399], [7.416, 9.463, 17.444], [3.638, 11.593, 18.951], [3.677, 13.703, 20.399], [5.485, 12.659, 17.208], [1.806, 14.781, 19.032], [1.807, 16.87, 20.557], [3.684, 15.93, 17.443], [9.133, 8.433, 19.178], [9.086, 10.579, 20.564], [10.968, 9.494, 17.709], [7.333, 11.593, 18.952], [7.294, 13.704, 20.4], [9.219, 12.582, 17.443], [5.485, 14.792, 18.95], [5.485, 16.817, 20.564], [7.287, 15.93, 17.442], [12.803, 8.433, 19.177], [12.85, 10.579, 20.564], [14.52, 9.463, 17.443], [10.968, 11.612, 19.179], [10.968, 13.735, 20.561], [12.717, 12.582, 17.443], [9.164, 14.781, 19.032], [9.164, 16.869, 20.557], [10.967, 15.831, 17.127], [5.483, -0.0, 15.308], [2.723, 4.737, 15.322], [0.0, 0.022, 15.322], [-2.723, 4.737, 15.322], [2.747, 9.581, 15.34], [5.483, 4.783, 15.378], [-2.747, 9.581, 15.34], [0.0, 4.791, 15.358], [1.3, 7.075, 15.34], [4.035, 2.336, 15.339], [-4.141, 7.105, 15.376], [-1.408, 2.352, 15.358], [4.141, 7.105, 15.376], [6.93, 2.336, 15.339], [-1.3, 7.075, 15.34], [1.409, 2.352, 15.358], [2.741, 7.914, 13.319], [5.483, 3.166, 13.319], [-2.741, 7.914, 13.319], [0.0, 3.166, 13.319], [5.483, 7.914, 13.284], [8.224, 3.166, 13.284], [0.0, 7.914, 13.284], [2.741, 3.166, 13.284], [4.112, 5.54, 13.284], [6.854, 0.791, 13.284], [-1.371, 5.54, 13.284], [1.371, 0.791, 13.284], [6.854, 5.54, 13.284], [9.595, 0.791, 13.284], [1.371, 5.54, 13.284], [4.112, 0.791, 13.284], [5.483, 6.331, 11.219], [8.224, 1.583, 11.219], [0.0, 6.331, 11.219], [2.741, 1.583, 11.219], [-2.741, 6.331, 11.232], [0.0, 1.583, 11.232], [2.741, 6.331, 11.232], [5.483, 1.583, 11.232], [6.854, 3.957, 11.232], [4.112, 8.705, 11.232], [1.371, 3.957, 11.232], [-1.371, 8.705, 11.232], [-1.371, 3.957, 11.232], [-4.112, 8.705, 11.232], [4.112, 3.957, 11.232], [1.371, 8.705, 11.232], [-2.741, 4.748, 9.191], [0.0, 0.0, 9.191], [2.741, 4.748, 9.191], [5.483, 0.0, 9.191], [0.0, 4.748, 9.154], [-2.741, 9.496, 9.154], [5.483, 4.748, 9.154], [2.741, 9.496, 9.154], [-1.371, 2.374, 9.154], [-4.112, 7.122, 9.154], [4.112, 2.374, 9.154], [1.371, 7.122, 9.154], [1.371, 2.374, 9.154], [-1.371, 7.122, 9.154], [6.854, 2.374, 9.154], [4.112, 7.122, 9.154], [0.0, 3.166, 7.063], [-2.741, 7.914, 7.063], [5.483, 3.166, 7.063], [2.741, 7.914, 7.063], [2.741, 3.166, 7.144], [0.0, 7.914, 7.144], [8.224, 3.166, 7.144], [5.483, 7.914, 7.144], [1.371, 0.791, 7.144], [-1.371, 5.54, 7.144], [6.854, 0.791, 7.144], [4.112, 5.54, 7.144], [4.112, 0.791, 7.144], [1.371, 5.54, 7.144], [9.595, 0.791, 7.144], [6.854, 5.54, 7.144]]}}, {"contact_thickness": "6 planes", "contact_strains": [0.0431, 0.0431], "area_A2": 104.13, "weight": 0.5, "values": {"electron_barrier_eV": 0.23, "hole_barrier_eV": 2.233, "work_function_of_slab_underside_eV": 4.779, "vacuum_level_change_on_adding_sheet_eV": 0.365, "rigid_work_of_separation_J_per_m2": 1.531, "spacing_between_outer_planes_A": 2.058}, "largest_force_eV_per_A": 0.022, "structure_from_learned_potential": {"cell_A": [[10.966, 0.0, 0.0], [-5.483, 9.496, 0.0], [0.0, 0.0, 29.795]], "symbols": ["Sn", "S", "S", "Sn", "S", "S", "Sn", "S", "S", "Sn", "S", "S", "Sn", "S", "S", "Sn", "S", "S", "Sn", "S", "S", "Sn", "S", "S", "Sn", "S", "S", "Au", "Au", "Au", "Au", "Cu", "Cu", "Cu", "Cu", "Cu", "Cu", "Cu", "Cu", "Cu", "Cu", "Cu", "Cu", "Au", "Au", "Au", "Au", "Cu", "Cu", "Cu", "Cu", "Cu", "Cu", "Cu", "Cu", "Cu", "Cu", "Cu", "Cu", "Au", "Au", "Au", "Au", "Cu", "Cu", "Cu", "Cu", "Cu", "Cu", "Cu", "Cu", "Cu", "Cu", "Cu", "Cu", "Au", "Au", "Au", "Au", "Cu", "Cu", "Cu", "Cu", "Cu", "Cu", "Cu", "Cu", "Cu", "Cu", "Cu", "Cu", "Au", "Au", "Au", "Au", "Cu", "Cu", "Cu", "Cu", "Cu", "Cu", "Cu", "Cu", "Cu", "Cu", "Cu", "Cu", "Au", "Au", "Au", "Au", "Cu", "Cu", "Cu", "Cu", "Cu", "Cu", "Cu", "Cu", "Cu", "Cu", "Cu", "Cu"], "positions_A": [[4.611, 6.828, 21.105], [4.53, 8.934, 22.524], [6.492, 7.785, 19.604], [2.747, 10.054, 21.103], [2.748, 12.052, 22.739], [4.516, 11.208, 19.603], [0.904, 13.169, 21.368], [0.857, 15.327, 22.736], [2.746, 14.233, 19.905], [8.232, 6.869, 21.365], [8.225, 8.93, 22.792], [9.971, 7.78, 19.604], [6.461, 10.048, 21.217], [6.381, 12.139, 22.794], [8.223, 11.076, 19.141], [4.594, 13.17, 21.371], [4.639, 15.328, 22.74], [6.254, 14.216, 19.606], [11.854, 6.829, 21.108], [11.931, 8.936, 22.526], [13.709, 7.901, 19.36], [10.0, 10.048, 21.214], [10.082, 12.144, 22.794], [11.944, 11.211, 19.603], [8.234, 13.114, 21.217], [8.233, 15.342, 22.528], [10.204, 14.218, 19.603], [5.497, -0.009, 17.427], [2.742, 4.765, 17.427], [-0.014, -0.012, 17.428], [-2.739, 4.747, 17.455], [2.741, 9.52, 17.469], [5.47, 4.838, 17.456], [-2.742, 9.514, 17.464], [0.016, 4.831, 17.46], [1.348, 7.108, 17.47], [4.092, 2.363, 17.462], [-4.196, 7.088, 17.457], [-1.438, 2.316, 17.458], [4.13, 7.109, 17.471], [6.926, 2.314, 17.456], [-1.286, 7.087, 17.456], [1.386, 2.362, 17.468], [2.741, 7.914, 15.4], [5.483, 3.166, 15.4], [-2.741, 7.914, 15.4], [0.0, 3.166, 15.4], [5.483, 7.914, 15.392], [8.224, 3.166, 15.392], [0.0, 7.914, 15.392], [2.741, 3.166, 15.392], [4.112, 5.54, 15.392], [6.854, 0.791, 15.392], [-1.371, 5.54, 15.392], [1.371, 0.791, 15.392], [6.854, 5.54, 15.392], [9.595, 0.791, 15.392], [1.371, 5.54, 15.392], [4.112, 0.791, 15.392], [5.483, 6.331, 13.306], [8.224, 1.583, 13.306], [0.0, 6.331, 13.306], [2.741, 1.583, 13.306], [-2.741, 6.331, 13.301], [0.0, 1.583, 13.301], [2.741, 6.331, 13.301], [5.483, 1.583, 13.301], [6.854, 3.957, 13.301], [4.112, 8.705, 13.301], [1.371, 3.957, 13.301], [-1.371, 8.705, 13.301], [-1.371, 3.957, 13.301], [-4.112, 8.705, 13.301], [4.112, 3.957, 13.301], [1.371, 8.705, 13.301], [-2.741, 4.748, 11.207], [0.0, 0.0, 11.207], [2.741, 4.748, 11.207], [5.483, 0.0, 11.207], [0.0, 4.748, 11.212], [-2.741, 9.496, 11.212], [5.483, 4.748, 11.212], [2.741, 9.496, 11.212], [-1.371, 2.374, 11.212], [-4.112, 7.122, 11.212], [4.112, 2.374, 11.212], [1.371, 7.122, 11.212], [1.371, 2.374, 11.212], [-1.371, 7.122, 11.212], [6.854, 2.374, 11.212], [4.112, 7.122, 11.212], [0.0, 3.166, 9.154], [-2.741, 7.914, 9.154], [5.483, 3.166, 9.154], [2.741, 7.914, 9.154], [2.741, 3.166, 9.109], [0.0, 7.914, 9.109], [8.224, 3.166, 9.109], [5.483, 7.914, 9.109], [1.371, 0.791, 9.109], [-1.371, 5.54, 9.109], [6.854, 0.791, 9.109], [4.112, 5.54, 9.109], [4.112, 0.791, 9.109], [1.371, 5.54, 9.109], [9.595, 0.791, 9.109], [6.854, 5.54, 9.109], [2.741, 1.583, 7.0], [0.0, 6.331, 7.0], [8.224, 1.583, 7.0], [5.483, 6.331, 7.0], [5.483, 1.583, 7.085], [2.741, 6.331, 7.085], [0.0, 1.583, 7.085], [-2.741, 6.331, 7.085], [-1.371, 8.705, 7.085], [1.371, 3.957, 7.085], [4.112, 8.705, 7.085], [6.854, 3.957, 7.085], [1.371, 8.705, 7.085], [4.112, 3.957, 7.085], [-4.112, 8.705, 7.085], [-1.371, 3.957, 7.085]]}, "structure_after_dft": {"cell_A": [[10.966, 0.0, 0.0], [-5.483, 9.496, 0.0], [0.0, 0.0, 29.795]], "symbols": ["Sn", "S", "S", "Sn", "S", "S", "Sn", "S", "S", "Sn", "S", "S", "Sn", "S", "S", "Sn", "S", "S", "Sn", "S", "S", "Sn", "S", "S", "Sn", "S", "S", "Au", "Au", "Au", "Au", "Cu", "Cu", "Cu", "Cu", "Cu", "Cu", "Cu", "Cu", "Cu", "Cu", "Cu", "Cu", "Au", "Au", "Au", "Au", "Cu", "Cu", "Cu", "Cu", "Cu", "Cu", "Cu", "Cu", "Cu", "Cu", "Cu", "Cu", "Au", "Au", "Au", "Au", "Cu", "Cu", "Cu", "Cu", "Cu", "Cu", "Cu", "Cu", "Cu", "Cu", "Cu", "Cu", "Au", "Au", "Au", "Au", "Cu", "Cu", "Cu", "Cu", "Cu", "Cu", "Cu", "Cu", "Cu", "Cu", "Cu", "Cu", "Au", "Au", "Au", "Au", "Cu", "Cu", "Cu", "Cu", "Cu", "Cu", "Cu", "Cu", "Cu", "Cu", "Cu", "Cu", "Au", "Au", "Au", "Au", "Cu", "Cu", "Cu", "Cu", "Cu", "Cu", "Cu", "Cu", "Cu", "Cu", "Cu", "Cu"], "positions_A": [[4.598, 6.84, 21.021], [4.538, 8.945, 22.466], [6.477, 7.827, 19.515], [2.746, 10.049, 21.019], [2.746, 12.071, 22.632], [4.54, 11.182, 19.513], [0.905, 13.178, 21.253], [0.867, 15.326, 22.632], [2.746, 14.241, 19.787], [8.229, 6.87, 21.253], [8.228, 8.951, 22.68], [9.98, 7.827, 19.514], [6.44, 10.042, 21.142], [6.39, 12.138, 22.679], [8.227, 11.08, 19.156], [4.587, 13.178, 21.252], [4.625, 15.326, 22.632], [6.293, 14.217, 19.514], [11.859, 6.841, 21.02], [11.919, 8.945, 22.466], [13.711, 7.91, 19.287], [10.017, 10.042, 21.141], [10.067, 12.138, 22.679], [11.918, 11.183, 19.514], [8.229, 13.142, 21.143], [8.228, 15.337, 22.467], [10.165, 14.216, 19.516], [5.5, -0.01, 17.409], [2.742, 4.768, 17.409], [-0.017, -0.01, 17.41], [-2.741, 4.748, 17.389], [2.742, 9.537, 17.429], [5.476, 4.831, 17.414], [-2.741, 9.519, 17.452], [0.007, 4.831, 17.414], [1.336, 7.102, 17.429], [4.094, 2.363, 17.451], [-4.187, 7.086, 17.413], [-1.439, 2.327, 17.414], [4.148, 7.102, 17.429], [6.923, 2.327, 17.414], [-1.295, 7.086, 17.413], [1.391, 2.362, 17.452], [2.741, 7.914, 15.393], [5.483, 3.166, 15.393], [-2.741, 7.914, 15.393], [0.0, 3.166, 15.393], [5.483, 7.914, 15.369], [8.224, 3.166, 15.369], [0.0, 7.914, 15.369], [2.741, 3.166, 15.369], [4.112, 5.54, 15.369], [6.854, 0.791, 15.369], [-1.371, 5.54, 15.369], [1.371, 0.791, 15.369], [6.854, 5.54, 15.369], [9.595, 0.791, 15.369], [1.371, 5.54, 15.369], [4.112, 0.791, 15.369], [5.483, 6.331, 13.311], [8.224, 1.583, 13.311], [0.0, 6.331, 13.311], [2.741, 1.583, 13.311], [-2.741, 6.331, 13.309], [0.0, 1.583, 13.309], [2.741, 6.331, 13.309], [5.483, 1.583, 13.309], [6.854, 3.957, 13.309], [4.112, 8.705, 13.309], [1.371, 3.957, 13.309], [-1.371, 8.705, 13.309], [-1.371, 3.957, 13.309], [-4.112, 8.705, 13.309], [4.112, 3.957, 13.309], [1.371, 8.705, 13.309], [-2.741, 4.748, 11.237], [0.0, 0.0, 11.237], [2.741, 4.748, 11.237], [5.483, 0.0, 11.237], [0.0, 4.748, 11.246], [-2.741, 9.496, 11.246], [5.483, 4.748, 11.246], [2.741, 9.496, 11.246], [-1.371, 2.374, 11.246], [-4.112, 7.122, 11.246], [4.112, 2.374, 11.246], [1.371, 7.122, 11.246], [1.371, 2.374, 11.246], [-1.371, 7.122, 11.246], [6.854, 2.374, 11.246], [4.112, 7.122, 11.246], [0.0, 3.166, 9.208], [-2.741, 7.914, 9.208], [5.483, 3.166, 9.208], [2.741, 7.914, 9.208], [2.741, 3.166, 9.17], [0.0, 7.914, 9.17], [8.224, 3.166, 9.17], [5.483, 7.914, 9.17], [1.371, 0.791, 9.17], [-1.371, 5.54, 9.17], [6.854, 0.791, 9.17], [4.112, 5.54, 9.17], [4.112, 0.791, 9.17], [1.371, 5.54, 9.17], [9.595, 0.791, 9.17], [6.854, 5.54, 9.17], [2.741, 1.583, 7.082], [0.0, 6.331, 7.082], [8.224, 1.583, 7.082], [5.483, 6.331, 7.082], [5.483, 1.583, 7.165], [2.741, 6.331, 7.165], [0.0, 1.583, 7.165], [-2.741, 6.331, 7.165], [-1.371, 8.705, 7.165], [1.371, 3.957, 7.165], [4.112, 8.705, 7.165], [6.854, 3.957, 7.165], [1.371, 8.705, 7.165], [4.112, 3.957, 7.165], [-4.112, 8.705, 7.165], [-1.371, 3.957, 7.165]]}}], "notes_on_the_results": {"notes": ["in the first cell, the atoms of the sheet's lowest plane lie from 1.78 to 2.36 Å over the contact's top plane, and the barriers are means over places that differ by up to 0.08 eV", "in the second cell, the atoms of the sheet's lowest plane lie from 1.73 to 2.37 Å over the contact's top plane, and the barriers are means over places that differ by up to 0.09 eV", "in the slab's own method the sheet's conduction edge lies at −0.01 eV from the Fermi level, so with 0.1 eV of smearing electrons enter that band and hold the Fermi level there; the electron barrier uses HSE06's edge with its spin–orbit shift, which lies at +0.23 eV from that one", "a bond in the sheet has changed by over 10%, so the barriers only say where the free sheet's edges would lie"]}, "run_times": ["starting structure from the learned potential PET-MAD, 2 runs (107 to 123 atoms): 71 to 96 s each on 16 vCPUs (AMD EPYC).", "r²SCAN+rVV10 relaxation in our DFT code, 2 runs (107 to 123 atoms): 490 s each on 60 vCPUs (AMD EPYC).", "r²SCAN+rVV10 single point in our DFT code, 2 runs (107 to 123 atoms): 197 to 460 s each on 60 vCPUs (AMD EPYC, Intel Xeon).", "r²SCAN+rVV10 single points on the whole and its two parts in our DFT code, 2 runs (107 to 123 atoms): 225 to 474 s each on 60 vCPUs (AMD EPYC)."]}